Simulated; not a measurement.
{"formula": "ScNiSn2", "space_group": "Cmcm", "property": "plasma frequency and Fermi velocity", "method": {"name": "r²SCAN", "program": "The DFT code and BoltzTraP2 26.3.1", "known_error": "In our tests on 28 metals, its plasma frequencies missed the measured ones by 13% in the median and were mostly too high, most of all in the magnets Fe and FeSn, at 1.7 and 2.6 times the measured."}, "notes": ["BoltzTraP2 interpolated the bands from 546 irreducible k-points. The sums over the Fermi surface are at 300 K, without spin–orbit coupling. The plasma frequency is Drude's, unscreened. All electrons are taken to have one mean free path λ, which isn't calculated. Correlations that make electrons heavier are left out.", "The remaining notes are on the crystal's structure and ground state.", "r²SCAN puts grey tin, the reference for Sn, about 0.1 eV per atom too far below white tin, the metal (against the real difference in Mehl et al., arXiv:2010.07168). So a metal's formation energy can be about 0.1 eV too high for each Sn atom, as our fit to measured intermetallics also finds, with a wide scatter. That changes its energy above the hull only where elemental Sn is a competing phase."], "values": {"plasma_frequency_eV": 3.71, "rms_fermi_velocity_1e5_m_per_s": 5.16, "resistivity_times_mean_free_path_1e-16_ohm_m2": 19.6, "lowest_plasma_frequency_eV": 2.86, "highest_plasma_frequency_eV": 4.13, "resistivity_times_mean_free_path_along_best_axis_1e-16_ohm_m2": 15.8, "resistivity_times_mean_free_path_along_worst_axis_1e-16_ohm_m2": 30.6}, "structure": {"cell": {"a": 4.117, "b": 18.968, "c": 4.238}, "sites": [["Sc", "4c", 0, 0.1116, 0.25], ["Ni", "4c", 0, 0.3268, 0.25], ["Sn", "4c", 0, 0.4531, 0.25], ["Sn", "4c", 0, 0.7479, 0.25]], "relaxed_in": "r²SCAN", "starting_structure": "a guess, made by putting other elements into a known structure and scaling its cell"}, "ground_state": {"method": "r²SCAN", "program": "dft", "energy_above_hull_meV_per_atom": 173, "magnetic_order": "none"}, "notes_on_the_results": {"notes": ["The plasma frequency is 4.13 eV along c, 4.02 along a and 2.86 along b, with a root mean square of 3.71. On their own k-mesh, these sums have 0.41 states per eV and atom at the Fermi level.", "The resistivity times λ is 15.8 × 10⁻¹⁶ Ω m² along c, 17.5 along a and 30.6 along b, with a harmonic mean of 19.6."]}, "run_times": {"this_property": ["r²SCAN single point with band energies (8 atoms, 320 k-points, bands at 85 k-points): 24 s on 4 vCPUs (Intel Xeon).", "r²SCAN single point with band energies, 4 runs (8 atoms, 320 k-points): from 10 s (bands at 238 k-points) to 25 s (bands at 320 k-points) on 16 vCPUs (Intel Xeon), summing to 75 s.", "BoltzTraP2, band interpolation and Boltzmann transport, 3 runs (8 atoms, 4 bands): from 3 s (85 irreducible k-points) to 4 s (546 irreducible k-points) on 4 vCPUs (AMD EPYC), summing to 11 s.", "Together these used 22 vCPU-minutes."]}}